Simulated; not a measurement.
{"material": "amorphous Sn₆₅Zn₃₅ oxide", "nominal_atomic_percent": {"O": 62.26, "Sn": 24.53, "Zn": 13.21}, "how_its_cells_were_made": "The learned potential PET-MAD-S 1.6 cooled 6 melts of about 98 atoms (starting temperature 3200 to 4000 K) at 72 to 210 K/ps, with its pressure corrected to DFT's, to 45% of their starting temperature, and then to 300 K in a few ps. VASP, in r²SCAN+rVV10 without spin, then relaxed each glass's atoms and volume at 0 K. Springs kept the hot anions from pairing. So fast a quench leaves more disorder than a real glass has, and the composition may really crystallise or unmix.", "cell": "Number 3 of 6. One cell's values scatter about the glass's.", "atoms_in_the_cell": {"O": 63, "Sn": 25, "Zn": 13}, "structure": {"method": "A learned potential's quench, last relaxed in r²SCAN+rVV10 by our DFT code.", "cubic_cell_side_angstrom": 10.84, "positions_angstrom": {"O": [[5.04, 9.72, 5.79], [4.38, 7.21, 1.52], [1.57, 4.94, 8.47], [3.85, 0.11, 8.19], [8.12, 2.15, 6.49], [8.92, 3.4, 1.78], [7.15, 5.5, 2.51], [2.3, 8.74, 6.75], [10.74, 0.1, 6.21], [4.77, 1.99, 10.3], [4.42, 3.58, 7.75], [5.93, 1.05, 7.46], [7.71, 10.27, 5.5], [10.68, 7.12, 8.76], [5.15, 6.12, 9.67], [4.27, 4.98, 3.52], [6.92, 3.76, 8.37], [4.89, 2.21, 5.34], [9.07, 10.76, 3.56], [2.29, 0.68, 0.63], [0.96, 8.97, 1.21], [2.32, 7.53, 9.35], [9.13, 8.5, 2.41], [9.92, 6.1, 0.96], [6.79, 4.31, 5.25], [8.78, 7.69, 5.08], [2.31, 1.54, 6.74], [10.11, 0.71, 1.06], [6.89, 9.66, 8.75], [1.26, 10.3, 8.91], [7.87, 6.5, 10.17], [0.95, 0.8, 3.04], [0.74, 8.93, 3.88], [0.01, 2.97, 6.98], [2.03, 3.98, 5.5], [3.58, 4.29, 10.58], [1.26, 6.38, 3.5], [4.4, 9.65, 10.31], [7.09, 0.82, 10.64], [8.97, 4.93, 6.98], [0.94, 3.36, 0.76], [3.67, 7.51, 4.09], [9.46, 2.48, 4.18], [6.24, 8.5, 3.01], [0.33, 6.16, 6.05], [6.01, 6.93, 5.2], [6.59, 3.81, 0.31], [9.21, 5.16, 4.42], [7.5, 7.04, 7.66], [1.82, 6.52, 0.92], [0.56, 3.85, 3.32], [9.76, 1.32, 8.9], [9.39, 4.31, 9.69], [3.69, 2.4, 2.11], [3.22, 6.22, 6.53], [5.23, 0.27, 1.92], [3.34, 9.46, 2.25], [1.74, 2.45, 9.14], [6.66, 8.47, 0.27], [9.74, 9.27, 10.46], [2.99, 0.13, 4.56], [4.72, 8.2, 7.98], [6.49, 2.55, 2.99]], "Sn": [[10.83, 4.19, 5.31], [6.07, 1.94, 1.15], [7.77, 6.08, 5.8], [5.14, 9.16, 1.35], [10.55, 9.99, 2.42], [2.44, 3.49, 7.38], [2.76, 2.54, 0.16], [2.24, 7.81, 2.5], [5.32, 4.12, 9.54], [6.24, 2.92, 6.68], [1.52, 6.75, 7.57], [7.94, 3.83, 3.56], [0.62, 1.08, 7.87], [7.92, 9.05, 3.91], [10.67, 2.34, 2.23], [5.56, 0.29, 9.35], [2.99, 0.54, 2.58], [8.3, 4.97, 0.65], [5.42, 6.54, 3.19], [4.24, 7.88, 6.01], [6.28, 7.72, 9.23], [9.06, 6.05, 8.6], [9.11, 0.87, 5.36], [3.02, 9.26, 8.74], [4.06, 0.61, 6.2]], "Zn": [[8.87, 0.12, 10.17], [2.75, 5.57, 4.63], [0.7, 10.51, 10.72], [0.39, 7.55, 10.66], [8.56, 8.11, 0.6], [10.62, 7.25, 4.49], [8.96, 2.98, 8.11], [1.43, 10.01, 5.33], [3.42, 6.28, 10.7], [0.62, 5.27, 1.93], [4.66, 3.17, 3.68], [6.62, 9.94, 6.93], [0.45, 3.95, 9.77]]}}, "density": {"method": "The volume that VASP's r²SCAN+rVV10 gave after the learned potential's quench.", "known_error": "It was 4% from the measured density (root mean square) in 45 oxide glasses and dense films.", "g_per_cm3": 6.29}, "thermal_conductivity": {"method": "Calculated by the harmonic theory of Allen and Feldman, in r²SCAN+rVV10 without spin, by our plane-wave PAW DFT code. That relaxed the cell's atoms again at its volume, to 0.003 eV/Å, and found its force constants by perturbation theory, at 500 eV and Γ. They were interpolated to 4×4×4 wavevectors, with the long-ranged forces of the Born charges. A mode's diffusivity sums its couplings to the others by the heat flux, and we gave that sum's delta function a Gaussian's standard deviation of 1 meV, which is four spacings of the lower half of the modes. The modes have Bose–Einstein statistics, and the structure is frozen at every temperature. Anharmonicity, the long free paths of sound waves, any electrons' heat and a film's interfaces are left out.", "known_error": "It usually reads low, and it failed its check on films. For about 55 bulk oxide glasses at room temperature, it gave a median 0.8 of the measured value, and 0.65 to 1.1 for eight in ten. About a quarter of those were measured as diffusivities, which we multiplied by our own heat capacities. For 19 oxide and nitride films the median was 0.8 too, but that range was 0.5 to 1.6, and it predicted the changes between one laboratory's films no better than assuming none. In–Zn and In–Ga–Zn oxides read 0.45 to 0.75, and no oxide of Hf or Zr could be checked. Other temperatures are nearly unchecked, and the cold values can be much lower still, as Si₃N₄'s was at 100 K.", "cautions": ["Some of these results are doubtful; see the notes after them."], "at_300_k_w_per_m_k": 0.827, "along_x_y_and_z_at_300_k_w_per_m_k": [0.821, 0.807, 0.852], "by_temperature_w_per_m_k": {"100 K": 0.444, "150 K": 0.594, "200 K": 0.7, "250 K": 0.774, "300 K": 0.827, "400 K": 0.891, "500 K": 0.926, "600 K": 0.947}, "notes_on_the_results": {"cautions": ["In this cell, some interpolated modes away from Γ are imaginary, and are left out."]}}, "dielectric_response": {"method": "Perturbation theory in r²SCAN+rVV10 by our DFT code, on a shifted 2×2×2 mesh, with the ions' part from the harmonic modes at Γ. One soft mode can dominate that part in a cell.", "known_error": "These weren't themselves checked against measurements. In 356 oxide cells both constants were a median 2% above those of a method in VASP, whose static constant erred by about 25% against measured oxides. That one was 1.6 to 1.8 times too high for five of nine films with much La or Zr, and only 0.4 to 0.6 of the four highest measured constants, those of Nb₂O₅, SrTa₂O₆, LaLuO₃ and a bismuth borate.", "electronic_dielectric_constant": 4.23, "static_dielectric_constant": 13.5, "mean_born_charges_e": {"O": -2.07, "Sn": 4.05, "Zn": 2.24}}, "notes_on_the_results": {"remarks": ["1 of the 6 melts showed Bragg peaks at first, and ended amorphous only when cooled again, faster."]}, "run_times": ["r²SCAN+rVV10 relaxation, perturbation theory with a field and Allen–Feldman sums in our DFT code (101 atoms): 654 s on 16 vCPUs (AMD EPYC)."]}